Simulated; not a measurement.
{"subject": "A step of wet etching: the Si–Si bond of SiF–Si at a corner of a ten-atom cage cut from silicon and capped with H, as on a (111) face, attacked in water by HF₂⁻ with NH₄⁺, with 3 further water molecules", "context": "The cluster is a free molecule that stands for one site of silicon, with no lattice to hold it. The etchant is met in buffered HF. Clusters and etchants are crossed systematically, so this needn't be a workable etch, and one step's rate isn't a film's etch rate.", "cluster_smiles": "F[Si:1]12[SiH2][SiH]3[SiH2][SiH]([SiH2][SiH]([SiH2]3)[SiH2:2]1)[SiH2]2", "etchant_smiles": "[F-:3].F.[NH4+]", "numbered_atoms": "1 is the centre, 2 leaves it, and 3 or an atom like it attacks. Protons on N, O, S and halogens are free to move, so the names are of the starting forms.", "total_charge": 0, "method": {"search": "A learned potential (OrbMol-v2), with a correction for the solvent that we fitted to DFT, searched at random for the complexes, intermediates and saddles, with protons passing directly or by way of the other molecules. It kept only paths on which the named etchant breaks the named bond, though a water may bind the centre too, and which leave the cluster's other bonds whole. So an attack by another of the molecules, on another bond or on a capping group may be faster. Most of that search ran on a quicker network that we taught to copy the potential, which then refined the lowest. All structures are closed shells, so no path by way of radicals, or of the solid's own electrons and holes, was searched.", "structures_and_vibrations": "B3LYP-D4 in PySCF, in a C-PCM continuum of water with SMD's radii (but at least 2 Å for metals), then converged the lowest candidates, followed each saddle downhill to both its ends by relaxations in short steps, and gave the vibrations, by differences of its forces. Its basis is def2-SVP on H to F, and def2-TZVP on heavier atoms without the main groups' f functions, with diffuse functions on N, chalcogens and halogens. Every structure, vibration and energy here is from DFT or beyond. ", "energies": "Final energies are single points by PySCF, in the def2-TZVPD basis with density fitting, in SMD's continuum of water at 25 °C, with SMD18's radii for Br and I and at least 2 Å for each metal. Elements past Kr have def2's scalar-relativistic core potentials, and there is no other relativity, no spin–orbit coupling and no counterpoise correction. The second continuum is C-PCM, with 1.2 times the van der Waals radii (1.32 Å for H, and at least 2.4 Å for metals) and no surface tensions. The values in a vacuum are on the same structures. There most ions with two or more negative charges don't bind their last electrons, which only the basis holds in. CCSD(T) is a composite estimate of its basis limit in a vacuum, with ωB97M-V's solvation energy added: Hartree–Fock in quadruple zeta, MP2's correlation extrapolated from triple and quadruple zeta (both by PySCF), and Psi4's DLPNO-CCSD(T) less its local MP2 in triple zeta, with its normal cut-offs, but for a tight one on pairs and looser ones on triples. The bases are jun-cc-pV(n+d)Z for H, B to F and Al to Cl, cc-pwCVnZ for the d block, and aug-cc-pwCVnZ less its highest diffuse shell for the heavier p block, with core potentials from Cu on. The d block's outer cores and the heavier p block's d shells are correlated, and other cores are frozen. On 14 small reactions of ours, the local approximation was 0.014 eV (0.6% of their mean size) from canonical CCSD(T) on average, and at most 0.04 eV (3%), and bound every complex a little too weakly.", "charges_and_bond_orders": "Charges, Wiberg's bond orders (both in intrinsic atomic orbitals) and frontier levels are ωB97M-V's in SMD. Atoms are numbered by their lines in that point's own structure, and angles are in degrees.", "free_energies": "A free energy adds to each method's energy the zero-point and thermal terms of a rigid rotor and harmonic oscillator, with Grimme's free-rotor entropy for soft modes, at 1 mol/L. Each state is the lowest arrangement that was found for it, with no symmetry number or entropy of conformers, so values are for one bond. Changes of conformer and of hydrogen bonds, the moves of protons away from an intermediate's centre or within the reactants' and products' complexes, and a metal's uptake of water are all taken to be fast.", "barriers_and_rates": "The barrier is the largest rise in free energy along the path, from the separate reactants, their complex, or any intermediate that is reached before that rise's top. B3LYP-D4, with estimated thermal terms, judges which minima off the path are so reached. But where such a minimum seemed deep enough to raise the barrier, and its way in lay within about 30 kJ/mol of that top, ωB97M-V at 25 °C settles it for all methods. Every method's barrier is along the path that is lowest by ωB97M-V, which needn't be its own lowest. Rates are Eyring's, with no tunnelling or recrossing. The continuum is that of pure water at 25 °C at every temperature, which is a rough stand-in for a hot or concentrated bath, and its own entropy is counted in the energy. Bringing molecules together costs a gas's entropy here, so a barrier from the separate reactants probably grows too fast with temperature, by roughly 15 kJ/mol in 100 K, and these rates give no reliable activation energy."}, "known_errors": "These calculations missed their check against measurements, in every method. On 31 measured rates of molecules in water, ωB97M-V's barriers are 13 kJ/mol (17%) off on average, which is over a hundredfold in rate. It orders 49 of 53 clearly different pairs of molecules' rates rightly, but its differences are about as far off as the measured ones are large. Against 19 etch rates of Si, Ge and their compounds, each taken as one site's barrier, it's 27 kJ/mol (30%) off, and orders only 16 of 21 clear pairs rightly, so it doesn't predict selectivities. Its 22 activation energies are 30 kJ/mol (51%) too low on average. No molecule tested an oxidation, fluoride's attack on Si, or any bond of Si or Ge but Si–O, and nothing tested HfO₂, ZrO₂, a low-k film or any III–V compound but AlN. For Si–Si and Si–H bonds, ωB97M-V's barriers are 4 kJ/mol (5%) off on average against five etch rates of silicon, in baths with no oxidant. In our own tests, three new searches in place of the one, with an earlier and less thorough way of following them up, moved 102 barriers by 4 kJ/mol (6%) on average, 13 of them by over 10, and by at most 26. Converging and vibrating the structures again in a triple-zeta basis on every atom moved 21 smaller cases' barriers by 1.2 kJ/mol (1.4%) on average, and by at most 4. The forces leave out the grid's response. Adding it, on a finer grid, moved 34 structures' free energies by 0.3 kJ/mol on average (0.4% of a typical barrier), and by at most 3.", "separate_reactants": {"about": "The zero of every level is the cluster alone at 1 mol/L, and the etchant together with its waters at 1 mol/L, each in the continuum. That leaves out the coming together of HF₂⁻ and NH₄⁺ from a dilute bath, whose free energy is +11 kJ/mol by ωB97M-V at 1 mol/L, from three waters round each.", "cluster": {"centre": "Si2", "centre's_charge": 0.58, "centre's_neighbours": [{"atoms": "Si2–Si10", "group": "SiH₂(Si), which leaves", "length_ang": 2.349, "bond_order": 0.96, "charge": 0.2}, {"atoms": "Si2–F1", "group": "F", "length_ang": 1.654, "bond_order": 0.59, "charge": -0.59, "hydrogen_bonds_accepted": 0, "angle_from_the_leaving_atom": 108}, {"atoms": "Si2–Si3", "group": "SiH₂(Si)", "length_ang": 2.35, "bond_order": 0.96, "charge": 0.2, "angle_from_the_leaving_atom": 110}, {"atoms": "Si2–Si11", "group": "SiH₂(Si)", "length_ang": 2.35, "bond_order": 0.96, "charge": 0.2, "angle_from_the_leaving_atom": 110}], "highest_filled_eV": -9.364, "lowest_empty_eV": -0.008}, "etchant_with_its_waters": {"molecules": "HF₂⁻ + NH₄⁺ + 3 H₂O", "highest_filled_eV": -11.541}}, "mechanism": "associative: the centre takes a new group, and the bond breaks afterwards", "lowest_path_found": [{"point": "the reactants' complex", "molecules": "Si₁₀H₁₅F + HF₂⁻ + NH₄⁺ + 3 H₂O", "free_energy_at_25_C_kJ_per_mol": {"ωB97M-V": 27.9, "PBE0-D3(BJ)": 25.3, "r²SCAN-D4": 27.8, "LC-ωPBE-D3(BJ)": 24.1, "ωB97M-V in C-PCM": 41.7}, "energy_without_thermal_terms_by_ωB97M-V_kJ_per_mol": -27.6, "centre": "Si2", "centre's_charge": 0.56, "centre's_neighbours": [{"atoms": "Si2–Si10", "group": "SiH₂(Si), which leaves", "length_ang": 2.349, "bond_order": 0.96, "charge": 0.21}, {"atoms": "Si2–F1", "group": "F", "length_ang": 1.663, "bond_order": 0.58, "charge": -0.57, "hydrogen_bonds_accepted": 1, "angle_from_the_leaving_atom": 109}, {"atoms": "Si2–Si3", "group": "SiH₂(Si)", "length_ang": 2.347, "bond_order": 0.97, "charge": 0.2, "angle_from_the_leaving_atom": 110}, {"atoms": "Si2–Si11", "group": "SiH₂(Si)", "length_ang": 2.349, "bond_order": 0.97, "charge": 0.21, "angle_from_the_leaving_atom": 110}]}, {"point": "saddle 1", "what": "Between the two ends of its descents, Si2–F12 forms and H42 moves from O17 to F13.", "unstable_mode_per_cm": "97i", "that_mode_mostly_changes": ["Si2–F12"], "free_energy_at_25_C_kJ_per_mol": {"ωB97M-V": 57.1, "PBE0-D3(BJ)": 58.7, "r²SCAN-D4": 52.7, "LC-ωPBE-D3(BJ)": 60.7, "ωB97M-V in C-PCM": 64.0}, "energy_without_thermal_terms_by_ωB97M-V_kJ_per_mol": -6.4, "centre": "Si2", "centre's_charge": 0.69, "centre's_neighbours": [{"atoms": "Si2–Si10", "group": "SiH₂(Si), which leaves", "length_ang": 2.399, "bond_order": 0.88, "charge": 0.12}, {"atoms": "Si2–F1", "group": "F", "length_ang": 1.655, "bond_order": 0.58, "charge": -0.59, "hydrogen_bonds_accepted": 0, "angle_from_the_leaving_atom": 98}, {"atoms": "Si2–Si3", "group": "SiH₂(Si)", "length_ang": 2.342, "bond_order": 0.95, "charge": 0.21, "angle_from_the_leaving_atom": 100}, {"atoms": "Si2–Si11", "group": "SiH₂(Si)", "length_ang": 2.345, "bond_order": 0.95, "charge": 0.21, "angle_from_the_leaving_atom": 100}, {"atoms": "Si2–F12", "group": "F", "length_ang": 2.311, "bond_order": 0.14, "charge": -0.66, "hydrogen_bonds_accepted": 2, "angle_from_the_leaving_atom": 177}], "other_changing_bonds": [{"atoms": "F13–H42", "length_ang": 1.104, "bond_order": 0.45}, {"atoms": "O17–H42", "length_ang": 1.255, "bond_order": 0.38}]}, {"point": "intermediate 1", "what": "an adduct", "molecules": "Si₁₀H₁₅F₂⁻ + HF + NH₄⁺ + 3 H₂O", "free_energy_at_25_C_kJ_per_mol": {"ωB97M-V": 36.9, "PBE0-D3(BJ)": 41.4, "r²SCAN-D4": 36.3, "LC-ωPBE-D3(BJ)": 45.1, "ωB97M-V in C-PCM": 46.4}, "energy_without_thermal_terms_by_ωB97M-V_kJ_per_mol": -25.1, "centre": "Si2", "centre's_charge": 0.78, "centre's_neighbours": [{"atoms": "Si2–Si10", "group": "SiH₂(Si), which leaves", "length_ang": 2.461, "bond_order": 0.8, "charge": 0.06}, {"atoms": "Si2–F1", "group": "F", "length_ang": 1.691, "bond_order": 0.53, "charge": -0.58, "hydrogen_bonds_accepted": 1, "angle_from_the_leaving_atom": 87}, {"atoms": "Si2–Si3", "group": "SiH₂(Si)", "length_ang": 2.354, "bond_order": 0.93, "charge": 0.17, "angle_from_the_leaving_atom": 95}, {"atoms": "Si2–Si11", "group": "SiH₂(Si)", "length_ang": 2.355, "bond_order": 0.93, "charge": 0.18, "angle_from_the_leaving_atom": 95}, {"atoms": "Si2–F12", "group": "F", "length_ang": 1.874, "bond_order": 0.33, "charge": -0.61, "hydrogen_bonds_accepted": 2, "angle_from_the_leaving_atom": 171}]}, {"point": "held point 1", "what": "No lower saddle was found for this part, in which Si2–Si10 breaks. In its place this is the structure relaxed with Si2–Si10 held apart, from which DFT falls to the bonded side when it's let go.", "force_left_on_that_bond_eV_per_ang": 0.12, "free_energy_at_25_C_kJ_per_mol": {"ωB97M-V": 82.9, "PBE0-D3(BJ)": 93.5, "r²SCAN-D4": 88.0, "LC-ωPBE-D3(BJ)": 108.0, "ωB97M-V in C-PCM": 93.9}, "energy_without_thermal_terms_by_ωB97M-V_kJ_per_mol": 29.2, "centre": "Si2", "centre's_charge": 1.16, "centre's_neighbours": [{"atoms": "Si2–Si10", "group": "SiH₂(Si), which leaves", "length_ang": 4.216, "bond_order": 0, "charge": -0.34}, {"atoms": "Si2–F1", "group": "F", "length_ang": 1.639, "bond_order": 0.61, "charge": -0.58, "hydrogen_bonds_accepted": 0, "angle_from_the_leaving_atom": 91}, {"atoms": "Si2–Si3", "group": "SiH₂(Si)", "length_ang": 2.354, "bond_order": 0.94, "charge": 0.16, "angle_from_the_leaving_atom": 70}, {"atoms": "Si2–Si11", "group": "SiH₂(Si)", "length_ang": 2.355, "bond_order": 0.94, "charge": 0.17, "angle_from_the_leaving_atom": 70}, {"atoms": "Si2–F12", "group": "F", "length_ang": 1.637, "bond_order": 0.61, "charge": -0.59, "hydrogen_bonds_accepted": 0, "angle_from_the_leaving_atom": 167}]}, {"point": "intermediate 2", "what": "an intermediate with the bond broken and a new group on the centre", "molecules": "Si₁₀H₁₅F₂⁻ + HF + NH₄⁺ + 3 H₂O", "free_energy_at_25_C_kJ_per_mol": {"ωB97M-V": 73.6, "PBE0-D3(BJ)": 81.5, "r²SCAN-D4": 79.0, "LC-ωPBE-D3(BJ)": 98.4, "ωB97M-V in C-PCM": 77.0}, "energy_without_thermal_terms_by_ωB97M-V_kJ_per_mol": 18.6, "centre": "Si2", "centre's_charge": 1.13, "centre's_neighbours": [{"atoms": "Si2–Si10", "group": "SiH₂(Si), which leaves", "length_ang": 3.775, "bond_order": 0.04, "charge": -0.24}, {"atoms": "Si2–F1", "group": "F", "length_ang": 1.646, "bond_order": 0.59, "charge": -0.59, "hydrogen_bonds_accepted": 0, "angle_from_the_leaving_atom": 174}, {"atoms": "Si2–Si3", "group": "SiH₂(Si)", "length_ang": 2.356, "bond_order": 0.94, "charge": 0.19, "angle_from_the_leaving_atom": 79}, {"atoms": "Si2–Si11", "group": "SiH₂(Si)", "length_ang": 2.355, "bond_order": 0.94, "charge": 0.18, "angle_from_the_leaving_atom": 76}, {"atoms": "Si2–F12", "group": "F", "length_ang": 1.647, "bond_order": 0.59, "charge": -0.57, "hydrogen_bonds_accepted": 1, "angle_from_the_leaving_atom": 74}]}, {"point": "saddle 2", "what": "Between the two ends of its descents, H39 moves from O15 to Si10 and H40 moves from F13 to O15.", "unstable_mode_per_cm": "1054i", "that_mode_mostly_changes": ["O15–H39", "Si10–H39", "F13–H40", "O15–H40"], "free_energy_at_25_C_kJ_per_mol": {"ωB97M-V": 84.8, "PBE0-D3(BJ)": 86.9, "r²SCAN-D4": 77.8, "LC-ωPBE-D3(BJ)": 98.4, "ωB97M-V in C-PCM": 89.5}, "energy_without_thermal_terms_by_ωB97M-V_kJ_per_mol": 41.9, "centre": "Si2", "centre's_charge": 1.15, "centre's_neighbours": [{"atoms": "Si2–Si10", "group": "SiH₂(Si), which leaves", "length_ang": 3.841, "bond_order": 0.03, "charge": -0.06}, {"atoms": "Si2–F1", "group": "F", "length_ang": 1.643, "bond_order": 0.6, "charge": -0.58, "hydrogen_bonds_accepted": 1, "angle_from_the_leaving_atom": 76}, {"atoms": "Si2–Si3", "group": "SiH₂(Si)", "length_ang": 2.36, "bond_order": 0.94, "charge": 0.18, "angle_from_the_leaving_atom": 78}, {"atoms": "Si2–Si11", "group": "SiH₂(Si)", "length_ang": 2.36, "bond_order": 0.94, "charge": 0.16, "angle_from_the_leaving_atom": 74}, {"atoms": "Si2–F12", "group": "F", "length_ang": 1.641, "bond_order": 0.6, "charge": -0.59, "hydrogen_bonds_accepted": 0, "angle_from_the_leaving_atom": 176}], "other_changing_bonds": [{"atoms": "Si10–H39", "length_ang": 1.877, "bond_order": 0.5}, {"atoms": "F13–H40", "length_ang": 1.177, "bond_order": 0.37}, {"atoms": "O15–H39", "length_ang": 1.209, "bond_order": 0.43}, {"atoms": "O15–H40", "length_ang": 1.174, "bond_order": 0.46}]}, {"point": "the products' complex", "molecules": "Si₁₀H₁₆F₃⁻ + NH₄⁺ + 3 H₂O", "free_energy_at_25_C_kJ_per_mol": {"ωB97M-V": -86.5, "PBE0-D3(BJ)": -48.0, "r²SCAN-D4": -67.8, "LC-ωPBE-D3(BJ)": -63.3, "ωB97M-V in C-PCM": -78.1}, "energy_without_thermal_terms_by_ωB97M-V_kJ_per_mol": -142.2, "centre": "Si2", "centre's_charge": 1.23, "centre's_neighbours": [{"atoms": "Si2–Si10", "group": "SiH₃(Si), which leaves", "length_ang": 4.662, "bond_order": 0, "charge": 0.41}, {"atoms": "Si2–F1", "group": "F", "length_ang": 1.714, "bond_order": 0.49, "charge": -0.65, "hydrogen_bonds_accepted": 0}, {"atoms": "Si2–Si3", "group": "SiH₂(Si)", "length_ang": 2.351, "bond_order": 0.91, "charge": 0.15}, {"atoms": "Si2–Si11", "group": "SiH₂(Si)", "length_ang": 2.352, "bond_order": 0.92, "charge": 0.15}, {"atoms": "Si2–F12", "group": "F", "length_ang": 1.672, "bond_order": 0.57, "charge": -0.58, "hydrogen_bonds_accepted": 1}, {"atoms": "Si2–F13", "group": "F", "length_ang": 1.85, "bond_order": 0.37, "charge": -0.61, "hydrogen_bonds_accepted": 2}]}], "barrier": {"at_25_C_kJ_per_mol": {"ωB97M-V": 84.8, "PBE0-D3(BJ)": 93.5, "r²SCAN-D4": 88.0, "LC-ωPBE-D3(BJ)": 108.0, "ωB97M-V in C-PCM": 93.9}, "range_over_the_methods_kJ_per_mol": 23.2, "that_range_as_percent_of_ωB97M-V's_barrier": 27, "by_ωB97M-V_it_runs": "from the separate reactants to saddle 2", "its_parts_by_ωB97M-V_kJ_per_mol": {"energy_in_a_vacuum": 48.4, "the_continuum": -6.5, "zero_point_energy": -11.4, "thermal_enthalpy": 0.9, "minus_T_times_entropy": 53.5}, "the_same_rise_by_the_structures'_B3LYP-D4_kJ_per_mol": 100.7}, "rates": [{"celsius": 25, "barrier_by_ωB97M-V_kJ_per_mol": 84.8, "log10_of_the_rate_per_second_with_1_mol_per_L_of_etchant_with_its_parts_together": {"ωB97M-V": -2.1, "PBE0-D3(BJ)": -3.6, "r²SCAN-D4": -2.6, "LC-ωPBE-D3(BJ)": -6.1, "ωB97M-V in C-PCM": -3.7}}, {"celsius": 80, "barrier_by_ωB97M-V_kJ_per_mol": 95.6, "log10_of_the_rate_per_second_with_1_mol_per_L_of_etchant_with_its_parts_together": {"ωB97M-V": -1.3, "PBE0-D3(BJ)": -2.5, "r²SCAN-D4": -1.7, "LC-ωPBE-D3(BJ)": -4.6, "ωB97M-V in C-PCM": -2.6}}], "net_reaction": {"about": "That bond's reaction with the neutral reagent, between separate molecules in the continuum with no explicit water, each at 1 mol/L but for water, which is pure. Against eight measured equilibria, ωB97M-V's net reactions are 28 kJ/mol (109%) too favourable for the four in which HF replaces a borate's OH, and 6 (47%) off on average for the rest. Against the NBS tables (Wagman et al., J. Phys. Chem. Ref. Data 11, Suppl. 2, 1982), ωB97M-V in SMD hydrates a lone HF 14 kJ/mol (43%) too weakly, and a water 4 kJ/mol (16%) too strongly, which by itself makes the side with HF too high.", "smiles": "F + F[Si]12[SiH2][SiH]3[SiH2][SiH]([SiH2][SiH]([SiH2]3)[SiH2]1)[SiH2]2 >> F[Si]1(F)[SiH2][SiH]2[SiH2][SiH]([SiH3])[SiH2][SiH]([SiH2]2)[SiH2]1", "free_energy_at_25_C_kJ_per_mol": {"ωB97M-V": -88.4, "PBE0-D3(BJ)": -65.6, "r²SCAN-D4": -85.0, "LC-ωPBE-D3(BJ)": -69.6, "CCSD(T)": -80.1, "ωB97M-V in C-PCM": -88.0}, "energy_without_thermal_terms_by_ωB97M-V_kJ_per_mol": -114.7}, "starts_in_the_search": 9089, "series": ["A bond at a corner of a ten-atom cage cut from silicon and capped with H, as on a (111) face, in which what changes is the centre's groups", "Si–Si bonds of a centre with F in cages cut from silicon, in which what changes is the site", "SiF–Si at a corner of a ten-atom cage cut from silicon and capped with H, as on a (111) face with each etchant"], "structures_ang": {"the separate cluster": ["F 1.876 -2.134 2.765", "Si 1.092 -1.247 1.609", "Si -1.159 -1.917 1.536", "Si -2.263 -0.641 -0.101", "Si -1.252 -1.003 -2.188", "Si 1.004 -0.361 -2.099", "Si 1.149 1.914 -1.541", "Si 0.135 2.288 0.543", "Si -2.117 1.635 0.453", "Si 1.247 1.026 2.183", "Si 2.115 -1.638 -0.469", "H -1.791 -1.705 2.868", "H -1.241 -3.365 1.202", "H -3.694 -1.060 -0.152", "H -1.957 -0.202 -3.227", "H -1.356 -2.441 -2.560", "H 1.651 -0.600 -3.421", "H 0.465 2.729 -2.583", "H 2.577 2.332 -1.489", "H 0.230 3.733 0.900", "H -2.766 1.877 1.772", "H -2.832 2.444 -0.571", "H 0.624 1.248 3.517", "H 2.680 1.425 2.260", "H 2.031 -3.086 -0.804", "H 3.552 -1.252 -0.402"], "the reactants' complex": ["F 2.751 0.553 -1.571", "Si 1.961 0.311 -0.128", "Si -0.128 1.374 -0.257", "Si -1.272 1.012 1.761", "Si -1.539 -1.292 2.116", "Si 0.564 -2.327 2.235", "Si 1.806 -1.389 3.993", "Si 2.084 0.913 3.626", "Si -0.025 1.940 3.521", "Si 3.237 1.253 1.605", "Si 1.727 -2.001 0.219", "F -2.706 1.744 -3.639", "F -0.633 1.166 -4.436", "N -3.634 -0.108 -1.808", "O 0.121 -1.272 -3.673", "O 1.657 2.365 -3.632", "O -1.845 -2.225 -2.042", "H 0.073 2.832 -0.478", "H -0.893 0.821 -1.401", "H -2.609 1.670 1.680", "H -2.333 -1.887 1.005", "H -2.279 -1.520 3.387", "H 0.396 -3.792 2.459", "H 1.091 -1.604 5.281", "H 3.135 -2.054 4.081", "H 2.881 1.509 4.737", "H 0.133 3.405 3.309", "H -0.742 1.732 4.809", "H 3.427 2.708 1.356", "H 4.575 0.602 1.660", "H 0.985 -2.615 -0.914", "H 3.075 -2.628 0.297", "H -1.726 1.478 -4.013", "H -3.650 0.282 -0.860", "H -2.968 -0.924 -1.846", "H -4.579 -0.418 -2.056", "H -3.317 0.624 -2.481", "H -0.137 -0.360 -3.955", "H 0.983 -1.168 -3.242", "H 0.818 1.930 -3.902", "H 2.074 1.739 -3.018", "H -1.088 -1.891 -2.591", "H -1.449 -2.488 -1.197"], "saddle 1": ["F 2.896 1.431 -1.385", "Si 1.767 0.263 -1.072", "Si -0.433 0.844 -1.626", "Si -1.840 -1.024 -1.388", "Si -1.500 -2.125 0.654", "Si 0.704 -2.920 0.790", "Si 1.140 -4.335 -1.030", "Si 0.918 -3.095 -3.009", "Si -1.342 -2.483 -3.157", "Si 2.287 -1.182 -2.915", "Si 2.273 -1.168 0.715", "F 1.350 1.735 0.661", "F -1.586 4.478 0.399", "N -2.658 2.186 1.527", "O -0.275 1.196 2.586", "O 0.204 3.625 3.764", "O 0.628 4.127 1.130", "H -0.988 1.998 -0.878", "H -0.454 1.208 -3.074", "H -3.262 -0.577 -1.479", "H -1.797 -1.214 1.794", "H -2.439 -3.279 0.748", "H 0.880 -3.672 2.069", "H 2.520 -4.882 -0.904", "H 0.194 -5.486 -1.036", "H 1.279 -3.952 -4.177", "H -1.618 -1.795 -4.449", "H -2.204 -3.697 -3.097", "H 2.144 -0.471 -4.222", "H 3.703 -1.660 -2.858", "H 2.356 -0.515 2.047", "H 3.603 -1.787 0.443", "H -2.361 3.069 1.057", "H 0.381 1.295 1.837", "H -1.809 1.726 1.943", "H -3.336 2.398 2.266", "H -3.094 1.559 0.843", "H -0.211 0.282 2.898", "H 0.055 2.676 3.540", "H 0.981 3.635 4.343", "H 0.553 4.072 2.120", "H -0.543 4.316 0.719", "H 0.935 3.202 0.859"], "intermediate 1": ["F 3.030 0.255 -0.795", "Si 1.528 -0.292 -0.245", "Si -0.373 0.937 -0.892", "Si -2.331 -0.362 -0.795", "Si -2.402 -1.607 1.191", "Si -0.641 -3.156 1.253", "Si -0.696 -4.514 -0.657", "Si -0.410 -3.132 -2.528", "Si -2.340 -1.806 -2.642", "Si 1.487 -1.771 -2.212", "Si 1.427 -2.038 1.332", "F 1.826 0.916 1.155", "F 0.497 4.898 0.865", "N -1.417 3.484 2.321", "O 0.033 1.261 3.166", "O 2.366 3.465 0.535", "O 2.991 2.806 -2.018", "H -0.593 2.181 -0.106", "H -0.199 1.362 -2.313", "H -3.516 0.546 -0.846", "H -2.303 -0.692 2.365", "H -3.708 -2.320 1.296", "H -0.777 -3.996 2.481", "H 0.399 -5.523 -0.567", "H -1.985 -5.259 -0.731", "H -0.317 -3.976 -3.759", "H -2.355 -0.993 -3.891", "H -3.568 -2.652 -2.644", "H 1.632 -0.989 -3.483", "H 2.652 -2.715 -2.221", "H 1.665 -1.602 2.739", "H 2.487 -3.038 1.009", "H -0.919 2.618 2.656", "H 0.685 1.087 2.452", "H -0.752 4.062 1.765", "H -2.213 3.218 1.731", "H -1.758 4.024 3.122", "H -0.509 0.458 3.213", "H 1.321 4.255 0.702", "H 2.161 2.553 0.851", "H 2.234 2.847 -2.623", "H 3.086 1.858 -1.804", "H 2.576 3.343 -0.430"], "held point 1": ["F -1.569 -0.192 -3.241", "Si -0.289 0.679 -2.703", "Si 1.013 -0.675 -1.283", "Si 2.525 0.649 -0.060", "Si 2.715 2.751 -1.089", "Si 0.695 3.930 -0.884", "Si 0.093 4.081 1.378", "Si -0.238 1.960 2.322", "Si 1.843 0.887 2.173", "Si -1.913 0.733 1.188", "Si -0.983 2.859 -2.144", "F 0.608 0.860 -4.060", "F -1.645 -4.038 -0.277", "N -2.937 -1.701 -1.073", "O 0.653 -4.426 -0.649", "O 1.564 -3.400 1.595", "O -1.042 -2.833 2.203", "H 1.776 -1.571 -2.200", "H 0.140 -1.508 -0.428", "H 3.849 -0.038 -0.121", "H 3.071 2.585 -2.527", "H 3.807 3.529 -0.438", "H 0.872 5.294 -1.467", "H 1.165 4.852 2.075", "H -1.150 4.903 1.465", "H -0.435 2.225 3.788", "H 1.789 -0.481 2.769", "H 2.921 1.625 2.895", "H -3.079 1.614 1.620", "H -2.062 -0.297 2.314", "H -2.297 2.843 -1.455", "H -1.146 3.569 -3.446", "H -2.429 -2.577 -0.832", "H -1.395 -3.224 1.379", "H -2.559 -0.902 -0.499", "H -2.808 -1.483 -2.068", "H -3.937 -1.816 -0.876", "H 1.108 -4.053 0.172", "H -0.587 -4.240 -0.475", "H 0.848 -5.377 -0.667", "H 2.125 -2.614 1.521", "H 0.682 -3.069 1.903", "H -1.363 -1.911 2.199"], "intermediate 2": ["F -3.375 -0.885 1.931", "Si -2.110 -0.061 1.273", "Si -3.028 2.005 0.610", "Si -3.169 2.231 -1.727", "Si -3.420 0.104 -2.688", "Si -1.440 -1.127 -2.437", "Si 0.387 0.055 -3.319", "Si 0.635 2.108 -2.212", "Si -1.315 3.325 -2.666", "Si 0.993 1.738 0.100", "Si -1.074 -1.612 -0.165", "F -1.184 0.141 2.619", "F 1.105 -3.551 2.541", "N 2.956 -2.821 0.569", "O 0.748 -1.569 3.824", "O 3.515 -0.138 1.175", "O 3.112 -0.358 3.867", "H -2.260 3.107 1.243", "H -4.413 2.043 1.166", "H -4.410 3.018 -1.996", "H -3.735 0.247 -4.137", "H -4.556 -0.619 -2.047", "H -1.591 -2.437 -3.139", "H 0.172 0.208 -4.789", "H 1.600 -0.798 -3.148", "H 1.768 2.817 -2.891", "H -1.613 3.524 -4.118", "H -1.233 4.686 -2.059", "H 0.545 3.114 0.570", "H -0.379 1.066 0.262", "H -1.639 -2.953 0.156", "H 0.377 -1.640 0.142", "H 2.538 -2.911 -0.363", "H 3.805 -3.394 0.612", "H 3.196 -1.815 0.750", "H 2.275 -3.148 1.285", "H 2.790 0.470 0.831", "H 1.614 -1.067 3.864", "H 0.107 -0.973 3.393", "H 0.930 -2.681 3.094", "H 4.346 0.238 0.842", "H 3.104 0.523 4.270", "H 3.326 -0.208 2.912"], "saddle 2": ["F -1.932 -0.614 2.334", "Si -2.293 -0.698 0.734", "Si -3.513 1.217 0.089", "Si -2.981 1.935 -2.090", "Si -2.276 0.092 -3.362", "Si -0.195 -0.668 -2.592", "Si 1.378 1.074 -2.634", "Si 0.673 2.843 -1.266", "Si -1.353 3.629 -2.141", "Si 0.377 2.056 0.938", "Si -0.408 -1.534 -0.415", "F -3.385 -1.922 0.730", "F 3.918 -0.666 0.832", "N 0.750 -1.457 3.543", "O 2.562 0.445 2.398", "O 3.195 -3.153 0.327", "O 1.348 -3.845 2.218", "H -3.317 2.286 1.100", "H -4.952 0.822 0.112", "H -4.250 2.457 -2.678", "H -2.161 0.490 -4.794", "H -3.282 -1.004 -3.272", "H 0.270 -1.790 -3.461", "H 1.556 1.505 -4.051", "H 2.688 0.533 -2.169", "H 1.691 3.933 -1.370", "H -1.247 4.098 -3.555", "H -1.854 4.780 -1.336", "H -0.382 3.195 1.577", "H -0.784 1.128 0.615", "H -0.571 -3.014 -0.480", "H 0.793 -1.235 0.400", "H 0.943 -2.372 3.062", "H 1.439 -0.746 3.216", "H -0.198 -1.138 3.306", "H 0.824 -1.571 4.559", "H 2.810 -3.162 -0.563", "H 3.100 1.039 2.948", "H 1.747 1.138 1.836", "H 3.252 -0.095 1.616", "H 3.455 -2.209 0.485", "H 0.572 -4.193 1.753", "H 1.993 -3.610 1.501"], "the products' complex": ["F 0.911 3.106 0.274", "Si 1.025 1.438 -0.101", "Si 0.775 0.657 2.103", "Si -0.805 -1.090 2.221", "Si -1.317 -2.031 0.132", "Si -2.182 -0.400 -1.318", "Si -4.226 0.294 -0.394", "Si -3.996 1.124 1.791", "Si -2.842 -0.395 3.161", "Si -2.876 3.180 1.765", "Si -0.717 1.414 -1.681", "F 2.580 1.683 -0.662", "F 1.299 -0.333 -0.556", "N 4.590 -0.371 -0.976", "O 1.424 -1.615 -2.954", "O 2.974 -2.240 0.464", "O 4.076 -1.329 -3.567", "H 2.078 0.074 2.545", "H 0.419 1.720 3.084", "H -0.268 -2.166 3.108", "H -2.394 -3.042 0.355", "H -0.162 -2.757 -0.458", "H -2.496 -1.043 -2.629", "H -5.159 -0.869 -0.360", "H -4.855 1.342 -1.248", "H -5.356 1.351 2.364", "H -3.705 -1.593 3.372", "H -2.613 0.228 4.496", "H -3.588 4.164 0.907", "H -2.772 3.741 3.139", "H -1.501 2.681 -1.719", "H -0.130 1.226 -3.040", "H 1.356 -1.160 -2.087", "H 4.503 -0.685 -1.973", "H 5.570 -0.193 -0.739", "H 4.032 0.487 -0.846", "H 4.191 -1.108 -0.357", "H 1.167 -2.531 -2.771", "H -1.506 3.000 1.231", "H 2.244 -1.644 0.198", "H 2.998 -2.185 1.432", "H 3.103 -1.454 -3.425", "H 4.147 -0.677 -4.281"]}, "run_times": ["search by a learned potential (OrbMol-v2) plus a model of solvation (43 atoms): 1,126 s on 32 vCPUs (AMD EPYC).", "convergence of saddles, with the descents to their ends, by B3LYP-D4 in C-PCM water, in PySCF, 4 runs (43 atoms): 1,618 to 4,929 s each on 32 vCPUs (AMD EPYC, Intel Xeon).", "relaxation of the lowest candidates by B3LYP-D4 in C-PCM water, in PySCF, 4 runs (43 atoms): 1,481 to 1,864 s each on 32 vCPUs (AMD EPYC).", "vibrations by B3LYP-D4 in C-PCM water, in PySCF, 26 runs (26 to 43 atoms): 731 to 2,337 s each on 32 vCPUs (AMD EPYC, Intel Xeon).", "def2-TZVPD single points in PySCF, in four functionals in SMD water, and in ωB97M-V also in C-PCM and a vacuum, 8 runs (43 atoms): 1,224 to 2,052 s each on 16 vCPUs (AMD EPYC, Intel Xeon).", "search by a learned potential (OrbMol-v2) plus a model of solvation, 3 runs (17 to 28 atoms): 38 to 483 s each on 16 vCPUs (AMD EPYC).", "relaxation of the lowest candidates by B3LYP-D4 in C-PCM water, in PySCF, 2 runs (26 to 28 atoms): 123 to 742 s each on 16 vCPUs (AMD EPYC).", "relaxation of the lowest candidates by B3LYP-D4 in C-PCM water, in PySCF, 2 runs (2 to 17 atoms): 12 to 150 s each on 4 vCPUs (AMD EPYC).", "vibrations by B3LYP-D4 in C-PCM water, in PySCF (17 atoms): 161 s on 16 vCPUs (AMD EPYC).", "search by a learned potential (OrbMol-v2) plus a model of solvation (2 atoms): 11 s on 4 vCPUs (AMD EPYC).", "vibrations by B3LYP-D4 in C-PCM water, in PySCF (2 atoms): 7 s on 4 vCPUs (AMD EPYC).", "def2-TZVPD single points in PySCF, in four functionals in SMD water, and in ωB97M-V also in C-PCM and a vacuum, 2 runs (26 to 28 atoms): 487 to 640 s each on 8 vCPUs (AMD EPYC, Intel Xeon).", "def2-TZVPD single points in PySCF, in four functionals in SMD water, and in ωB97M-V also in C-PCM and a vacuum, 2 runs (2 to 17 atoms): 11 to 171 s each on 4 vCPUs (AMD EPYC)."]}